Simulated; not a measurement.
{"formula": "C8H9BrN2O4", "space_group": "P-1", "property": "orbital make-up of the electronic states", "method": {"name": "r²SCAN+rVV10, with Löwdin's projections of the states", "program": "our DFT code", "known_error": "In our tests on 61 crystals, our DFT code and VASP agreed within 0.05 eV on a centre and 1 point on a share nine times in ten, but another choice of orbitals often changes a share by 10 to 60% of itself, and typically moves a centre by 0.1 eV, or by 0.3 for an early metal's d and 0.7 for a metal's p."}, "notes": ["Our DFT code projects the states on free atoms' orbitals, made orthogonal by Löwdin's method, and our own script averages over energy, so counts and shares are approximate.", "A shell's centre is the mean energy of the middle 80% of its filled states, over all its element's atoms, and its marks are the means around their 10% and 90% points. Its count includes its share of the bonds, so a formally empty shell has one too.", "Energies are from the valence-band top, and states are counted down to −12 eV. A shell may have gaps between its marks, so its centre is a mean and needn't be a level. Weight in a distant band can pull a mark far out, and the centre too.", "The shares of the highest filled and the lowest empty state are means over any states that are degenerate with them. Those within 0.3 eV can differ, since a flatter band nearby can outweigh that state.", "The rest of the states lies in shells that aren't named, such as most elements' outer s, or in no orbital, as between the atoms.", "These states are calculated without spin–orbit coupling, which would split Br 4p.", "The remaining notes are on the crystal's structure and ground state.", "In a crystal of molecules, the gap in r²SCAN+rVV10 was typically 35 to 45% narrower than by G₀W₀ in our tests."], "caution": "Some of these results are doubtful; see the notes after them.", "structure": {"cell": {"a": 7.32, "b": 7.493, "c": 9.236, "alpha": 98.13, "beta": 105.99, "gamma": 92.45}, "sites": [["C", "2i", 0.0107, 0.204, 0.0983], ["C", "2i", 0.0156, 0.3006, 0.8805], ["C", "2i", 0.0986, 0.2021, 0.6429], ["C", "2i", 0.1031, 0.3604, 0.766], ["C", "2i", 0.171, 0.7127, 0.1161], ["C", "2i", 0.1772, 0.7727, 0.9774], ["C", "2i", 0.3409, 0.7946, 0.9209], ["C", "2i", 0.4517, 0.8464, 0.7127], ["H", "2i", 0.0251, 0.4675, 0.715], ["H", "2i", 0.0471, 0.85, 0.4216], ["H", "2i", 0.0696, 0.1587, 0.2061], ["H", "2i", 0.1737, 0.0903, 0.6877], ["H", "2i", 0.2507, 0.4142, 0.8218], ["H", "2i", 0.2662, 0.2381, 0.0359], ["H", "2i", 0.3911, 0.8808, 0.5998], ["H", "2i", 0.4427, 0.0459, 0.2176], ["H", "2i", 0.4838, 0.2816, 0.2966], ["O", "2i", 0.2163, 0.4102, 0.5156], ["O", "2i", 0.2309, 0.1251, 0.4433], ["O", "2i", 0.2944, 0.8293, 0.777], ["O", "2i", 0.4945, 0.2195, 0.0064], ["N", "2i", 0.122, 0.2471, 0.0121], ["N", "2i", 0.1895, 0.2513, 0.5254], ["Br", "2i", 0.3717, 0.6495, 0.2697]], "relaxed_in": "r²SCAN+rVV10", "starting_structure": "a measured one from the Crystallography Open Database"}, "values": {"filled_shells": {"C 2p": {"electrons_per_atom": 2.6, "centre_eV": -5.51, "lower_mark_eV": -9.2, "upper_mark_eV": -1.3}, "H 1s": {"electrons_per_atom": 0.6, "centre_eV": -6.08, "lower_mark_eV": -10.0, "upper_mark_eV": -3.5}, "O 2p": {"electrons_per_atom": 4.4, "centre_eV": -4.41, "lower_mark_eV": -8.8, "upper_mark_eV": -1.9}, "N 2p": {"electrons_per_atom": 2.6, "centre_eV": -7.15, "lower_mark_eV": -9.9, "upper_mark_eV": -2.4}, "Br 4p": {"electrons_per_atom": 5.0, "centre_eV": -2.77, "lower_mark_eV": -5.8, "upper_mark_eV": -1.0}}, "shares_within_0.3_eV_of_the_valence_band_top_percent": {"C 2p": 77, "Br 4p": 17, "O 2p": 2, "H 1s": 1, "N 2p": 1, "the rest": 1}, "shares_within_0.3_eV_of_the_conduction_band_bottom_percent": {"O 2p": 52, "N 2p": 39, "H 1s": 5, "C 2p": 1, "the rest": 3}, "shares_of_the_highest_filled_state_percent": {"C 2p": 76, "Br 4p": 17, "O 2p": 2, "H 1s": 1, "N 2p": 1, "the rest": 1}, "shares_of_the_lowest_empty_state_percent": {"O 2p": 51, "N 2p": 39, "H 1s": 5, "C 2p": 1, "the rest": 3}}, "ground_state": {"method": "r²SCAN+rVV10", "program": "our DFT code", "energy_above_hull_meV_per_atom": 383, "magnetic_order": "none"}, "notes_on_the_results": {"notes": ["What a shell has below the lowest energy that is counted, as in the 2s bands of N, O and F, is left out, so its count can be short. That limit may run through a band here, so the marks and centres of H 1s may depend on it."]}, "run_times": {"this_property": ["Our DFT code, r²SCAN+rVV10 single point with density of states (48 atoms, 48 k-points, 448-point k-mesh for the density of states): 96 s on 16 vCPUs (AMD EPYC)."]}}